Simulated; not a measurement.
{"formula": "C7H7LaN2O8", "space_group": "P-1", "property": "surface energy and band edges", "of": {"face": "(1 1 -2)", "termination": "H (out of H2O2), with HO (out of H2O) at 0.42 Å, H (out of H2O) at 0.64 Å, H at 0.90 Å, HO2 (out of H2O2) at 1.03 Å and H at 1.25 Å beneath it as cut"}, "method": {"name": "r²SCAN+rVV10 on a slab, with HSE06 for the band edges that are marked so", "program": "dft", "known_error": "In our tests on ten faces, ionisation energies were on average 0.4 eV off in HSE06 and 0.8 in r²SCAN, and up to 1.1 and 1.7 too low (MgO), and seven faces' affinities 0.3 and 0.4 eV off on average, and up to 0.9 and 1.2; the surface energy is untested."}, "notes": ["The band edges are the crystal's own, and leave out the face's states in the gap.", "Layers, chains or molecules can stay where the learned potential left them, with forces under the limit, so the outer atoms' moves are unsure.", "The cut isn't flat, but goes round some atoms.", "The cut breaks 1.6 La–N (2.83 Å) and 1.6 La–O (2.57 Å) bonds per nm², besides 4.7 H···O (1.79 to 1.83 Å) hydrogen bonds, for the two new faces together.", "The slab is bare and stoichiometric. A learned potential (PET-OMat) chose its cut and starting positions, from which r²SCAN+rVV10 relaxed it, with its middle held. A reconstruction may have been missed.", "The remaining notes are on the crystal's structure and ground state.", "The gap in r²SCAN+rVV10 is typically 20 to 30% too narrow, by our tests."], "structure": {"cell": {"a": 7.861, "b": 8.631, "c": 8.721, "alpha": 115.24, "beta": 99.72, "gamma": 97.32}, "sites": [["La", "2i", 0.1624, 0.4206, 0.1781], ["C", "2i", 0.0716, 0.9938, 0.07], ["C", "2i", 0.1127, 0.3463, 0.7526], ["C", "2i", 0.2298, 0.2216, 0.7465], ["C", "2i", 0.2436, 0.09, 0.5899], ["C", "2i", 0.4194, 0.1288, 0.8985], ["C", "2i", 0.4324, -0.0043, 0.7414], ["C", "2i", 0.4412, 0.5263, 0.5659], ["O", "2i", 0.0119, 0.3264, 0.6159], ["O", "2i", 0.0547, 0.8492, 0.0749], ["O", "2i", 0.078, 0.7057, 0.7104], ["O", "2i", 0.1172, 0.4672, 0.9031], ["O", "2i", 0.1921, 0.1275, 0.1672], ["O", "2i", 0.2851, 0.529, 0.5049], ["O", "2i", 0.2968, 0.7315, 0.2505], ["O", "2i", 0.4913, 0.4375, 0.2794], ["N", "2i", 0.3155, 0.2388, 0.9009], ["N", "2i", 0.3431, 0.9755, 0.588], ["H", "2i", 0.0229, 0.7182, 0.6084], ["H", "2i", 0.1614, 0.6338, 0.6626], ["H", "2i", 0.1728, 0.076, 0.4648], ["H", "2i", 0.2243, 0.7801, 0.187], ["H", "2i", 0.3213, 0.817, 0.3769], ["H", "2i", 0.4938, 0.1483, 0.0242], ["H", "2i", 0.4816, 0.0936, 0.2596]], "relaxed_in": "r²SCAN+rVV10", "starting_structure": "a measured one from the Crystallography Open Database", "slab": {"atoms": 250, "thickness_A": 20.0, "surface_cell": {"a": 10.38, "b": 12.39, "gamma": 86.5}}}, "values": {"surface_energy_J_per_m2": 0.33, "ionisation_energy_eV": 6.74, "electron_affinity_eV": 3.59, "ionisation_energy_hse06_eV": 7.57, "electron_affinity_hse06_eV": 3.15, "gap_at_face_eV": 2.86, "filled_surface_states_above_valence_top_eV": 0.29, "tensile_surface_stress_averaged_over_directions_N_per_m": 0.2, "outer_atoms_move_out_from_slab_middle_A": {"H": 0.12}}, "ground_state": {"method": "r²SCAN+rVV10", "program": "dft", "energy_above_hull_meV_per_atom": 149, "magnetic_order": "none"}, "run_times": {"this_property": ["The learned potential PET-OMat, first guess at the structure, which DFT may not use (50 atoms): 28 s on 4 vCPUs (AMD EPYC).", "The learned potential PET-OMat, screening and relaxations of candidate slabs, 4 runs: from 4.5 min (at most 128 atoms, 1 face) to 16 min (at most 200 atoms, 7 faces) on 16 vCPUs, summing to 34 min.", "r²SCAN+rVV10 relaxation in a fixed cell, 6 runs (cell with vacuum): from 88 s (100 atoms, 4 k-points, 12 steps) to 5.5 min (250 atoms, 4 k-points, 9 steps) on 16 vCPUs (Intel Xeon), summing to 19 min.", "r²SCAN+rVV10 single point, 11 runs: from 9 s (50 atoms, 36 k-points) to 1.9 min (250 atoms, 4 k-points, cell with vacuum) on 16 vCPUs (Intel Xeon), summing to 7.5 min.", "r²SCAN+rVV10 single point with band energies, 5 runs: from 9 s (50 atoms, 18 k-points, bands at 1 k-point) to 3.4 min (250 atoms, 4 k-points, bands at 14 k-points, cell with vacuum) on 16 vCPUs (Intel Xeon), summing to 7.5 min.", "HSE06 single point with band energies (50 atoms, 18 k-points, bands at 3 k-points): 20 s on 32 vCPUs (AMD EPYC).", "HSE06 single point, 2 runs (cell with vacuum): 2.7 min (100 atoms, 4 k-points) and 2.9 min (150 atoms, 2 k-points) on 16 vCPUs (Intel Xeon).", "Together these used 20 vCPU-hours.", "These runs were for 3 cuts of its faces together."]}}